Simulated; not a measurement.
{"formula": "SrZr0.125Hf0.875O3", "space_group": "Pnma", "property": "random alloy", "of": {"alloy": "SrZr1-xHfxO3", "x": 0.875}, "method": {"name": "r²SCAN on a special quasirandom cell of 120 atoms, at 0 K and without the entropy of mixing; the gap is HSE06's without spin–orbit coupling, self-consistent on one k-point, plus what a dense mesh adds in the end members, and with degenerate band edges averaged", "program": "The DFT code, and icet 4.0 for the arrangement", "known_error": "In our tests on crystals other than halides to which it gave 4 to 6 eV, HSE06 missed 14 measured band gaps by 0.4 eV on average, nearly always too narrow, and 28 edges of absorption by as much, either way."}, "notes": ["In our tests two codes' mixing energies differed by up to 1.3 meV per atom, which here would be 0.06 eV in the interaction parameter.", "The cell holds only 3 Zr atoms, so it is a rough stand-in for a random alloy, above all for the bowing.", "The distances are means over each shared site's 6 nearest atoms.", "The formation energy is relative to fcc Sr (ferromagnetic in r²SCAN, unlike the real metal; the moments lower that metal by about 8 meV per Sr atom), hcp Hf, ω-Zr (lower in r²SCAN than its usual form) and O₂ molecules.", "Coordinates of k are in the reciprocal axes of the conventional cell."], "caution": "Some of these results are doubtful; see the notes after them.", "structure": {"cell": {"a": 5.803, "b": 8.169, "c": 5.773}, "sites": [["Sr", "4c", 0.0268, 0.25, 0.4942], [{"Zr": 0.125, "Hf": 0.875}, "4a", 0, 0, 0], ["O", "4c", 0.4845, 0.25, 0.5701], ["O", "8d", 0.2174, 0.5369, 0.7173]], "relaxed_in": "r²SCAN", "starting_structure": "one between the relaxed SrZrO3 and SrHfO3, both begun in the structure of SrZrO3, which is a measured one from the Crystallography Open Database"}, "values": {"band_gap_eV": 5.87, "band_gap_with_spin_orbit_eV": 5.82, "gap_type": null, "valence_top_at": "near k = (0.5, 0.03, 0.5)", "conduction_bottom_at": "near k = (0, 0.08, 0.12)", "least_direct_gap_eV": 5.88, "bowing_at_this_x_eV": 0.36, "end_members_gaps_in_this_structure_eV": {"SrZrO3": 5.43, "SrHfO3": 5.98}, "mixing_energy_meV_per_atom": 0.1, "interaction_parameter_eV_per_shared_site": 0.005, "formation_energy_eV_per_atom": -3.644, "density_g_per_cm3": 7.36, "volume_Å3_per_atom": 13.68, "volume_above_vegards_law_percent": 0.0, "mean_nearest_neighbour_distances_Å": {"Zr–O": 2.1, "Hf–O": 2.08}}, "ground_state": {"method": "r²SCAN", "program": "dft", "energy_above_hull_meV_per_atom": 0}, "notes_on_the_results": {"notes": ["The direct and indirect gaps are too close to tell which is the smaller.", "The gap with spin–orbit coupling is HSE06's, less the 0.05 eV that the coupling takes from r²SCAN's gap in this cell.", "The structure is the supercell's average, in SrZrO3's symmetry, and the atoms lie up to 0.02 Å from its sites. A learned potential took the relaxation's first steps, and DFT finished it."]}, "run_times": {"this_property": ["r²SCAN single point, 2 runs (20 atoms): 14 s (150 k-points) and 18 s (36 k-points, spin-polarised) on 4 vCPUs.", "r²SCAN relaxation (20 atoms, 36 k-points, 4 steps): 3 s on one H100 GPU.", "r²SCAN single point with band energies, 3 runs (20 atoms, 36 k-points): from 15 s (bands at 7 k-points) to 18 s (bands at 33 k-points) on 4 vCPUs, summing to 49 s.", "The learned potential PET-MAD, first guess at the structure, which DFT may not use (20 atoms): 17 s on 4 vCPUs (AMD EPYC).", "r²SCAN single point, 4 runs (20 atoms): from 23 s (48 k-points) to 35 s (150 k-points) on 4 vCPUs (Intel Xeon), summing to 1.9 min.", "r²SCAN relaxation (20 atoms, 36 k-points, 4 steps): 23 s on 4 vCPUs (Intel Xeon).", "r²SCAN relaxation (120 atoms, 2×2×2 k-mesh, 4 steps): 2.2 min on 16 vCPUs (Intel Xeon).", "r²SCAN single point with band energies, 2 runs: 11 s (20 atoms, 36 k-points, bands at 72 k-points) and 60 s (120 atoms, 1 k-point, bands at 3 k-points) on 16 vCPUs (Intel Xeon).", "r²SCAN single point with band energies, 3 runs (20 atoms): from 9 s (6 k-points, bands at 2 k-points) to 23 s (36 k-points, bands at 15 k-points) on 4 vCPUs (Intel Xeon), summing to 43 s.", "The learned potential PET-MAD, relaxations of the shaken end members, with the choice of their supercell (120 atoms): 60 s on 4 vCPUs (AMD EPYC).", "HSE06 single point with band energies, 4 runs (20 atoms, bands at 2 k-points): from 11 s (24 k-points) to 41 s (6 k-points) on 16 vCPUs, summing to 1.9 min.", "icet and the learned potential PET-MAD, search for a special quasirandom structure, and its relaxation to start DFT from (120 atoms): 39 s on 4 vCPUs (AMD EPYC).", "r²SCAN+SOC single point with band energies, 2 runs (20 atoms, 6 k-points, bands at 2 k-points): 25 to 32 s each on 4 vCPUs (Intel Xeon).", "r²SCAN+SOC single point with band energies (120 atoms, 1 k-point, bands at 2 k-points): 3.7 min on 16 vCPUs (Intel Xeon).", "HSE06 single point with unfolded bands (120 atoms, 1 k-point, bands at 2 k-points): 79 min on 16 vCPUs (Intel Xeon).", "Together these used 24 vCPU-hours and 3 s of an H100.", "Its runs, timed or not, include those on its pure end members."]}}